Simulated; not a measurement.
{"formula": "Ba2CaWO6", "space_group": "I4/m", "property": "effective masses", "method": {"name": "r²SCAN without spin–orbit coupling or phonons, as the bare bands' conductivity masses, averaged over each edge's carriers at 300 K", "program": "The DFT code and BoltzTraP2 26.3.1"}, "notes": ["A carrier's mass is the harmonic mean over directions.", "The distance to the next band is the least at one k-point, among the states within 0.1 eV of the edge.", "Coordinates of k are in the reciprocal axes of the conventional cell.", "The remaining notes are on the crystal's structure and ground state.", "In a wide-gap oxide of Ti, V, Nb, Ta, Mo or W, the gap in r²SCAN is typically 0 to 15% below the measured edge of absorption, by our tests."], "caution": "Some of these results are doubtful; see the notes after them.", "values": {"electron_mass_mₑ": 0.9, "electron_masses_by_direction_mₑ": {"in the ab plane": 1.0, "along c": 0.71}, "electron_density_of_states_mass_mₑ": 1.8, "effective_density_of_conduction_states_at_300_K_per_cm3": 6.2e+19, "conduction_bottom_at": "zone-boundary point k = (0.5, 0.5, 0)", "distance_to_the_next_conduction_band_eV": 0.87, "hole_mass_mₑ": 3.1, "hole_masses_by_direction_mₑ": {"in the ab plane": 3.4, "along c": 2.6}, "hole_density_of_states_mass_mₑ": 9.8, "effective_density_of_valence_states_at_300_K_per_cm3": 7.7e+20, "valence_top_at": "zone-boundary point k = (0, 0, 1)", "distance_to_the_next_valence_band_eV": 0.0}, "structure": {"cell": {"a": 5.928, "c": 8.441}, "sites": [["Ba", "4d", 0, 0.5, 0.25], ["Ca", "2a", 0, 0, 0], ["W", "2b", 0, 0, 0.5], ["O", "4e", 0, 0, 0.2717], ["O", "8h", 0.2443, 0.2998, 0]], "relaxed_in": "r²SCAN", "starting_structure": "a measured one from the Crystallography Open Database"}, "ground_state": {"method": "r²SCAN", "program": "dft", "energy_above_hull_meV_per_atom": 0, "magnetic_order": "none"}, "notes_on_the_results": {"on_the_method": {"known_error": "We have no test on bands as narrow as its holes', whose masses depend strongly on the functional, and whose real carriers often hop as small polarons, while in our tests the electrons' masses of 12 semiconductors were 8% off HSE06's."}}, "run_times": {"this_property": ["r²SCAN single point with band energies (10 atoms, 4×4×4 k-mesh, bands at 52 k-points): 12 s on 4 vCPUs (AMD EPYC).", "r²SCAN single point with band energies, 4 runs (10 atoms, 4×4×4 k-mesh): from 5 s to 9 s (both of those: bands at 320 k-points) on 16 vCPUs, summing to 27 s.", "BoltzTraP2, band interpolation and Boltzmann transport (10 atoms, 9 bands, 560 irreducible k-points): 9 s on 4 vCPUs (Intel Xeon).", "Together these used 8.6 vCPU-minutes."]}}